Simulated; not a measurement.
{"formula": "TiFe6Sn6", "space_group": "P6/mmm", "property": "magnetic ground state among collinear orders", "method": {"name": "r²SCAN", "program": "dft", "known_error": "On metals of V to Ni other than oxides and halides in our tests, it told rightly whether a magnet has a net moment or is an antiferromagnet in 82 of 96, made strong magnets' net moments 14% too large on average, and gave moments to 13 of 22 that have no magnetic order. Its competing phases and elements may have used any of our builds. Put on one zero, their energies agreed within 0.13 meV per atom in nine of ten, but about one magnetic run in fifty ended in another state."}, "notes": ["The moments are spins alone, and a site's is that within a sphere whose radius is about 0.4 of its atom's shortest bond.", "The values with spin–orbit coupling rest on a further run, with no atom moved and the spins started along c. All the others leave it out.", "r²SCAN puts the magnetic metals Cr, Fe and Co too low in energy beside many of their compounds, so one that has been made can seem unstable, most of all where that element is among its competing phases. r²SCAN puts grey tin, the reference for Sn, about 0.1 eV per atom too far below white tin, the metal (against the real difference in Mehl et al., arXiv:2010.07168). So a metal's formation energy can be about 0.1 eV too high for each Sn atom, as our fit to measured intermetallics also finds, with a wide scatter. That changes its energy above the hull only where elemental Sn is a competing phase.", "Plain r²SCAN's moments in the antiferromagnetic metals that we tested were about right where the measured ones are large, but 1 to 2 μB too high where those are about 2 μB or less. Plain r²SCAN also gives moments, small or large, to many metals that have no magnetic order."], "caution": "Some of these results are doubtful; see the notes after them.", "values": {"magnetic_order": "antiferromagnetic", "kind_of_order_is_decided_in_this_method": true, "net_moment_μB_per_formula_unit": 0.0, "site_moments_μB": {"Fe": [2.69, -2.69]}, "with_spin_orbit": {"sizes_of_spin_moments_μB": {"Fe": 2.69}}, "without_it_on_the_same_k_points": {"sizes_of_spin_moments_μB": {"Fe": 2.69}}, "list_of_orders": [{"order": "spins opposed in none of the Fe–Fe pairs at 2.66 Å, none at 4.39 Å and all at 4.52 Å", "energy_meV_per_magnetic_atom": -7.4}, {"order": "the ground state's order (spins opposed in none of the Fe–Fe pairs at 2.66 Å, all at 4.39 Å and all at 4.52 Å)", "energy_meV_per_magnetic_atom": -2.5}, {"order": "parallel spins", "energy_meV_per_magnetic_atom": 0}, {"order": "spins opposed in none of the Fe–Fe pairs at 2.66 Å, all at 4.39 Å and none at 4.52 Å", "energy_meV_per_magnetic_atom": 9.1}]}, "structure": {"cell": {"a": 5.323, "c": 8.918}, "sites": [["Ti", "1a", 0, 0, 0], ["Fe", "6i", 0.5, 0, 0.2476], ["Sn", "2c", "1/3", "2/3", 0], ["Sn", "2d", "1/3", "2/3", 0.5], ["Sn", "2e", 0, 0, 0.3193]], "relaxed_in": "r²SCAN", "starting_structure": "a guess, made by putting other elements into a known structure and scaling its cell"}, "ground_state": {"method": "r²SCAN", "program": "dft", "energy_above_hull_meV_per_atom": 76}, "notes_on_the_results": {"notes": ["By their coarse meshes of k-points, the list's energies can be several meV off.", "Spins are parallel out to 2.66 Å, and opposed in all of the Fe–Fe pairs at 4.42 Å and in all at 4.50 Å. The spins form alternating (001) layers, 4.5 Å apart.", "No state is clearly lower than this one, of those found from 15 collinear starts. The list's distances and energies, per Fe, are from rougher runs with fewer k-points, on the structure relaxed from parallel spins. With the two compared states relaxed and with the full k-points, this state lies 8.1 meV per Fe below parallel spins. The list leaves out further states, from +148 up."]}}